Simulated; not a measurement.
{"formula": "WFe5Pt6", "space_group": "Cmmm", "property": "electric field gradients and quadrupole couplings", "method": {"name": "r²SCAN", "program": "dft", "known_error": "These runs use the DFT code's usual PAW data, as the ground state did."}, "notes": ["The gradients are for atoms at rest. Vzz is the tensor's principal value of largest size. A site's number counts its element's sites in the structure's order.", "Spin–orbit coupling is left out, which can move the gradients at and beside W and Pt. In our tests it moved some heavy elements' by next to nothing, and Bi's in Bi₂Se₃ by over half.", "At W, Fe1, Fe2 and Fe3, a coarser mesh of k-points may change the gradient by up to a quarter, or by 0.04 × 10²¹ V/m² where it is small.", "The gradients are those of the magnetic state, whose order, uneven filling of the orbitals or slight distortion can give a site a gradient or an asymmetry that the structure's symmetry forbids. Where it makes a site's atoms differ, the largest is given.", "The remaining notes are on the crystal's structure and ground state.", "r²SCAN puts the magnetic metals Cr, Fe and Co too low in energy beside many of their compounds, so one that has been made can seem unstable, most of all where that element is among its competing phases.", "r²SCAN can give a metal moments that are too large, or that the real one lacks, and can choose the wrong order."], "structure": {"cell": {"a": 3.847, "b": 11.558, "c": 7.62}, "sites": [["W", "2a", 0, 0, 0], ["Fe", "2d", 0, 0, 0.5], ["Fe", "4i", 0, 0.3336, 0], ["Fe", "4j", 0, 0.3347, 0.5], ["Pt", "4l", 0, 0.5, 0.2481], ["Pt", "8n", 0, 0.167, 0.2504]], "relaxed_in": "r²SCAN", "starting_structure": "a calculated one from the Alexandria database"}, "values": {"sites": {"W": {"Vzz_1e21_V_per_m2": -2.08, "asymmetry": 0.61}, "Fe1": {"Vzz_1e21_V_per_m2": 3.92, "asymmetry": 0.33}, "Fe2": {"Vzz_1e21_V_per_m2": 3.72, "asymmetry": 0.04}, "Fe3": {"Vzz_1e21_V_per_m2": 4.09, "asymmetry": 0.12}, "Pt1": {"Vzz_1e21_V_per_m2": 5.21, "asymmetry": 0.6, "Vzz_axis": "along c"}, "Pt2": {"Vzz_1e21_V_per_m2": 4.7, "asymmetry": 0.1, "Vzz_axis": "at 46° to its shortest bond (to Fe)"}}}, "ground_state": {"method": "r²SCAN", "program": "dft", "energy_above_hull_meV_per_atom": 27, "magnetic_order": "ferrimagnetic"}, "notes_on_the_results": {"notes": ["By Löwdin's projections in the DFT code, Pt1's d orbitals hold 8.96 electrons, and dxy + dx²−y² − (dxz + dyz)/2 − dz² is −0.01, with z along the axis of Vzz; Pt2's d orbitals hold 9.00 electrons, and dxy + dx²−y² − (dxz + dyz)/2 − dz² is −0.01, with z along the axis of Vzz. These counts move charge from anions to cations, so they compare only between sites with like neighbours, and to about 0.03 electron. A positive imbalance makes Vzz more positive, but uneven p orbitals, which aren't counted, often outweigh it.", "The gradient at Pt1 and Pt2 is what is left of large parts that cancel.", "We haven't compared a gradient at W, Pt1 and Pt2 with measurement, so the known error doesn't cover it."]}, "run_times": {"this_property": ["r²SCAN single point with electric field gradients (12 atoms, 1,080 k-points, spin-polarised): 2.0 min on 16 vCPUs (Intel Xeon).", "r²SCAN single point with electric field gradients on a coarser k-mesh as a check (12 atoms, 540 k-points, spin-polarised): 1.8 min on 16 vCPUs (Intel Xeon).", "r²SCAN single point (12 atoms, 600 k-points, spin-polarised): 60 s on 16 vCPUs (AMD EPYC).", "Together these used 76 vCPU-minutes."]}}